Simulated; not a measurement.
{"formula": "CsCdInF6", "space_group": "Imma", "property": "relaxed structure and formation energy", "method": {"name": "r²SCAN", "program": "dft", "known_error": "On oxides and halides in our tests, it missed measured formation enthalpies by 0.07 eV per atom and volumes by 1% on average. Its competing phases and elements may have used any of our builds. Put on one zero, their energies agreed within 0.13 meV per atom in nine of ten, but about one magnetic run in fifty ended in another state."}, "notes": ["A learned potential took the relaxation's first steps, and DFT finished it. No distortion of lower symmetry was looked for, except any that an order of spins or orbitals brings, so the crystal may be unstable against one.", "The hull is built from a list of measured and predicted phases of these elements, in the same method. Most of those were relaxed by a learned potential and then loosely by DFT, which in a few left the potential's cell as it was.", "A label such as F1 counts that element's sites, in the structure's order.", "The formation energy is relative to bcc Cs, hcp Cd, tetragonal In and F₂ molecules.", "Our list of phases has no other structure of this formula, so none was compared.", "The gap of a halide in r²SCAN is typically 25 to 35% too narrow, by our tests."], "values": {"formation_energy_eV_per_atom": -2.768, "energy_above_hull_meV_per_atom": 26, "cohesive_energy_eV_per_atom": 3.82, "band_gap_eV": 4.11, "gap_is_direct": true, "least_direct_gap_eV": 4.11, "density_g_per_cm3": 4.53, "volume_Å3_per_atom": 19.3, "magnetic_order": "none", "dimensions_of_bonding": 3, "is_polar": false, "nearest_neighbours_Å": {"In–F": 2.06, "Cd–F": 2.17, "Cs–F": 3.06}, "neighbours": {"Cs": "6 F (1 at 3.06, 4 at 3.33 and 1 at 3.73 Å) [12 more F at 3.93 to 4.05 Å]", "Cd": "6 F (2 at 2.17 and 4 at 2.24 Å) [CdF₆ octahedron, angles 82 to 98°]", "In": "6 F (4 at 2.06 and 2 at 2.10 Å) [InF₆ octahedron, angles 87 to 93°]", "F1": "2 Cd at 2.17 Å (126° apart) and 1 Cs at 3.06 Å", "F2": "2 In at 2.10 Å (146° apart) and 1 Cs at 3.73 Å", "F3": "1 In at 2.06 Å, 1 Cd at 2.24 Å (In–F–Cd 133°) and 1 Cs at 3.33 Å"}, "shortest_distances_of_other_pairs_Å": {"Cd–Cd": 3.88, "Cd–In": 3.95}, "lowest_mixture_of_other_formulas": [{"formula": "CsInF4", "space_group": "Pbcm", "share_of_atoms": 0.667, "formation_energy_eV_per_atom": -2.943, "structure_is_by_analogy": true}, {"formula": "CdF2", "space_group": "Fm-3m", "share_of_atoms": 0.333, "formation_energy_eV_per_atom": -2.495, "structure_is_from": "the Materials Project"}], "energy_above_that_mixture_meV_per_atom": 26}, "structure": {"cell": {"a": 7.764, "b": 8.011, "c": 11.173}, "sites": [["Cs", "4e", 0, 0.25, 0.6111], ["Cd", "4c", 0.25, 0.25, 0.25], ["In", "4a", 0, 0, 0], ["F", "4e", 0, 0.25, 0.3376], ["F", "4e", 0, 0.25, 0.9447], ["F", "16j", 0.1917, 0.0391, 0.1241]], "relaxed_in": "r²SCAN", "before_relaxation": {"source": "a calculated one from the Alexandria database", "space_group": "Imma", "cell": {"a": 7.896, "b": 8.133, "c": 11.368}, "sites": [["Cs", "4e", 0, 0.25, 0.6105], ["Cd", "4c", 0.25, 0.25, 0.25], ["In", "4a", 0, 0, 0], ["F", "4e", 0, 0.25, 0.3373], ["F", "4e", 0, 0.25, 0.944], ["F", "16j", 0.1917, 0.0389, 0.1235]]}}, "notes_on_the_results": {"notes": ["Through its 6 F, Cd shares corners with 2 Cd (Cd–F–Cd 126°) and 4 In. Through its 6 F, In shares corners with 4 Cd and 2 In (In–F–In 146°). That count leaves out Cs.", "The relaxed crystal is itself among the listed phases, one from Alexandria.", "No moments survive from a start with parallel spins.", "The band gap is direct, at Γ."]}, "run_times": {"relaxation_and_ground_state": ["The learned potential PET-MAD, first guess at the structure, which DFT may not use (18 atoms): 14 s on 4 vCPUs (AMD EPYC).", "r²SCAN single point, 2 runs (18 atoms): 22 s (3×3×3 k-mesh, spin-polarised) and 43 s (5×5×5 k-mesh) on 4 vCPUs (Intel Xeon).", "r²SCAN relaxation (18 atoms, 3×3×3 k-mesh, 5 steps): 35 s on 4 vCPUs (Intel Xeon).", "r²SCAN single point with band energies (18 atoms, 3×3×3 k-mesh, bands at 45 k-points): 9 s on 16 vCPUs (Intel Xeon).", "r²SCAN single point with band energies (18 atoms, 3×3×3 k-mesh, bands at 4 k-points): 21 s on 4 vCPUs (Intel Xeon).", "Together these used 11 vCPU-minutes."]}}